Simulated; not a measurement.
{"formula": "CuPO3", "space_group": "R-3", "property": "orbital make-up of the electronic states", "method": {"name": "r²SCAN, with Löwdin's projections of the states", "program": "our DFT code", "known_error": "In our tests on 61 crystals, our DFT code and VASP agreed within 0.05 eV on a centre and 1 point on a share nine times in ten, but another choice of orbitals often changes a share by 10 to 60% of itself, and typically moves a centre by 0.1 eV, or by 0.3 for an early metal's d and 0.7 for a metal's p."}, "notes": ["Our DFT code projects the states on free atoms' orbitals, made orthogonal by Löwdin's method, and our own script averages over energy, so counts and shares are approximate.", "A shell's centre is the mean energy of the middle 80% of its filled states, over all its element's atoms, and its marks are the means around their 10% and 90% points. Its count includes its share of the bonds, so a formally empty shell has one too.", "Energies are from the valence-band top, and states are counted down to −12 eV. A shell may have gaps between its marks, so its centre is a mean and needn't be a level. Weight in a distant band can pull a mark far out, and the centre too.", "The shares of the highest filled and the lowest empty state are means over any states that are degenerate with them. Those within 0.3 eV can differ, since a flatter band nearby can outweigh that state.", "The remaining notes are on the crystal's structure and ground state.", "r²SCAN binds monovalent Cu in oxides too weakly against divalent Cu and the metal, by about 0.1 eV for each Cu atom in our test against measurement. So it makes Cu₂O unstable against CuO and Cu, though the real one is stable.", "r²SCAN puts Cu's and Ag's filled d levels too high, so such a compound's gap is typically 0.8 to 1.5 eV too narrow, and can close."], "caution": "Some of these results are doubtful; see the notes after them.", "structure": {"cell": {"a": 16.669, "c": 5.745}, "sites": [["Cu", "18f", -0.0236, 0.3872, -0.0188], ["P", "18f", 0.0514, 0.2005, -0.0112], ["O", "18f", 0.0406, 0.2406, 0.7676], ["O", "18f", 0.0423, 0.8881, 0.9282], ["O", "18f", 0.0919, 0.2614, 0.1968]], "relaxed_in": "r²SCAN", "starting_structure": "a calculated one from the Materials Project"}, "values": {"filled_shells": {"Cu 3d": {"electrons_per_atom": 9.7, "centre_eV": -1.05, "lower_mark_eV": -2.6, "upper_mark_eV": -0.4}, "P 3p": {"electrons_per_atom": 0.9, "centre_eV": -7.8, "lower_mark_eV": -10.8, "upper_mark_eV": -4.2}, "O 2p": {"electrons_per_atom": 4.8, "centre_eV": -5.8, "lower_mark_eV": -8.9, "upper_mark_eV": -3.6}}, "shares_within_0.3_eV_of_the_valence_band_top_percent": {"Cu 3d": 80, "O 2p": 9, "P 3p": 1, "the rest": 10}, "shares_within_0.3_eV_of_the_conduction_band_bottom_percent": {"Cu 3d": 23, "O 2p": 9, "P 3p": 2, "the rest": 66}, "shares_of_the_highest_filled_state_percent": {"Cu 3d": 80, "O 2p": 10, "P 3p": 2, "the rest": 8}, "shares_of_the_lowest_empty_state_percent": {"Cu 3d": 25, "O 2p": 7, "P 3p": 1, "the rest": 67}}, "ground_state": {"method": "r²SCAN", "program": "our DFT code", "energy_above_hull_meV_per_atom": 73, "magnetic_order": "none"}, "notes_on_the_results": {"notes": ["What a shell has below the lowest energy that is counted, as in the 2s bands of N, O and F, is left out, so its count can be short. That limit may run through a band here, so the marks and centres of P 3p may depend on it.", "The rest of the states lies in shells that aren't named, such as most elements' outer s, or in no orbital, as between the atoms. At the conduction-band bottom it is so large that the named shells are a poor description. Most metals' empty p shells aren't projected on, so their neighbours' counts and shares take in part of that weight.", "The remaining notes are on the crystal's structure and ground state.", "The crystal's relaxation moved far from the starting structure."]}, "run_times": {"this_property": ["Our DFT code, r²SCAN single point with density of states (30 atoms, 5×5×5 k-mesh, 11×11×11 k-mesh for the density of states): 97 s on 16 vCPUs (AMD EPYC)."]}}